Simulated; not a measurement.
{"step": "CCHCHCHC* → CHCHC* + CHC*", "face": "TaSi₂(10-12)", "about": "Part of a network of reactions for the thermal atomic layer deposition of TaSi2 on itself. The slab was cut from the crystal at rev-vdW-DF2's lattice (a = 4.800, c = 6.586 Å), and is 7.6 Å thick, with its lowest 52% of atoms held and Si outermost. In rev-vdW-DF2 it had the lowest surface energy of 24 endings of 6 low-index faces that aren't polar, each in its smallest cell, at chemical potentials midway between those of the film's equilibria with its two neighbouring solids. In rev-vdW-DF2's tests of this slab with Cl, CO and an adatom, a finer k-mesh than the energies' moved an energy of adsorption by up to 0.009 eV (0.6%), a wider cell (where the site was the same) by 0.01 eV (0.7%), and more held layers by 0.06 eV (3.8%), where the percentages are of those energies' mean size.", "method": "Plane-wave PAW DFT in our DFT code. rev-vdW-DF2 made the structures and vibrations, from starts that learned potentials proposed, and r²SCAN+rVV10, optB88-vdW and RPBE are single points on those structures. optB88-vdW is close kin to rev-vdW-DF2, so their agreement shows little, and RPBE has no dispersion, so it binds large fragments too weakly. A star marks what is adsorbed. Each fragment is alone in its cell on a clean face, where a film that grows is crowded and rough. Energies are electronic, with no zero-point energy unless they say so. The slab is Ta27Si60, with its lowest 45 atoms held, in a cell of 1.53 nm² by 25 Å, with a dipole correction. Its k-mesh is 2×2 shifted for structures and 3×3 shifted for energies, which are extrapolated from a Gaussian smearing of 0.2 eV. Each energy had a search for lower electronic states. rev-vdW-DF2's also tested for a magnet, and the other methods have spin only where it found one. Wavenumbers are with the slab held still, so by the reduced mass the stretch of a bond to one of its atoms is too low, by up to about half where that atom is much the lighter. Reactants and products are each at their lowest found, and apart, from runs that aren't among those timed here. Atoms count as bonded within 1.22 times the sum of their covalent radii plus 0.1 Å, and hollows of different stacking aren't told apart.", "search": "The learned potential PET-MAD began 18 scans and 40 guesses with the bonds half made, and refined the lowest, which it also tried at 24 other places. Another learned potential climbed from 32 copies of the lowest tops. DFT tried 1 of the lowest paths, and a lower one may exist. Moves between sites and conformers are taken to be faster than the step. One calculator jumped between all these structures, which is the likely cause of any warning on its trajectory's energy.", "known_errors": ["Against 15 barriers of small molecules on Ru, Rh, Ir and NiAl, derived from measurements (three are those of functionals that match molecular beams, one of them RPBE), the mean absolute error was 0.41 eV (46% of the mean size) in rev-vdW-DF2, 0.50 (55%) in r²SCAN+rVV10, 0.35 (39%) in optB88-vdW and 0.16 (18%) in RPBE. On average rev-vdW-DF2 put the 7 from the gas 0.56 eV (77%) too low, the 5 splittings on the surface 0.29 eV (31%) too low and the 3 recombinations 0.28 eV (22%) too high. In rev-vdW-DF2, 29 differences between them of over 0.2 eV (0.87 on average) were 58% off, and 86% had the right sign. So rev-vdW-DF2 missed our pass mark (0.2 eV and 25%, with differences under 50% off and 85% right in sign). RPBE met it. Trends between faces are barely tested. No measured case had a halogen, a precursor or a large ligand, or was on Mo or a silicide.", "A random 162 steps were searched again on PET-MAD alone, about three times as hard and from another seed. In rev-vdW-DF2 its top was over 0.1 eV lower (about 14% of a typical barrier) in 24, and that much higher in 11. Only 10 of the lower ones were converged saddles that lead to the products, and those were at most 0.5 eV lower.", "As a test of the program alone, VASP made r²SCAN+rVV10 single points on the same structures for 1099 steps of smaller fragments without spin. Its barriers differed from our DFT code's by a mean 0.004 eV (0.6% of their mean size), and by at most 0.03."], "outcome": "The top is a saddle that was converged on DFT's forces, with a negative curvature along its mode. DFT relaxations from its two sides gave the structures before and after it. Those could stop at 0.05 eV/Å, so either may be a shelf and no true minimum.", "top_above_the_reactants_eV": {"rev-vdW-DF2": 0.86, "r²SCAN+rVV10": 0.86, "optB88-vdW": 0.84, "RPBE": 0.92, "range": "0.08 eV, 9% of their mean size (0.02 eV without RPBE)"}, "reaction_energy_eV": {"rev-vdW-DF2": -0.65, "r²SCAN+rVV10": -0.72, "optB88-vdW": -0.72, "RPBE": -0.63, "range": "0.09 eV, 13% of their mean size (0.07 eV without RPBE)", "signs": "agree"}, "rates": {"about": "By transition-state theory, at kT/h over the highest in free energy of the top and the two sides, with no tunnelling, diffusion or count of equivalent paths. Where two fragments meet, a constant is per site, and is to be multiplied by both coverages. The adsorbate's atoms vibrate harmonically on a rigid slab, with imaginary modes and those under 50 cm⁻¹ raised to that, which understates the entropy of what is loosely bound.", "°C": [200, 300, 400], "forward": {"rev-vdW-DF2_zero_point_change_to_the_top_eV": -0.08, "rev-vdW-DF2_prefactor_over_the_top_at_300_°C_per_s": "6.7e+12", "log10_rate_constant_per_s": {"rev-vdW-DF2": [4.4, 5.9, 7.0], "r²SCAN+rVV10": [4.5, 6.0, 7.0], "optB88-vdW": [4.7, 6.1, 7.2], "RPBE": [3.7, 5.4, 6.5], "range": [1.0, 0.7, 0.7], "range_without_RPBE": [0.3, 0.2, 0.2]}}, "backward": {"rev-vdW-DF2_zero_point_change_to_the_top_eV": -0.03, "rev-vdW-DF2_prefactor_over_the_top_at_300_°C_per_s": "7.0e+12", "log10_rate_constant_per_s": {"rev-vdW-DF2": [-2.9, -0.1, 1.8], "r²SCAN+rVV10": [-3.6, -0.7, 1.4], "optB88-vdW": [-3.4, -0.5, 1.5], "RPBE": [-3.4, -0.5, 1.5], "range": [0.7, 0.6, 0.4], "range_without_RPBE": [0.7, 0.6, 0.4]}}}, "in_rev-vdW-DF2": {"apart": {"CCHCHCHC*": "C to 1 Si and 2 Ta; C to 1 Ta; C to 1 Si (×2); C to 2 Si and 1 Ta", "CHC*": "C to 2 Si and 1 Ta; C to 1 Si and 1 Ta", "CHCHC*": "C to 1 Si and 2 Ta; C to 1 Ta; C to 1 Si and 1 Ta"}, "along_the_path": {"before": {"eV_against_the_top_on_the_structures_mesh": -0.84, "parting_C4–C6_Å": 1.46, "bonded": "C to 1 Si and 2 Ta; C to 1 Ta; C to 1 Si (×2); C to 2 Si and 1 Ta"}, "top": {"eV_against_the_top_on_the_structures_mesh": 0.0, "parting_C4–C6_Å": 2.08, "bonded": "C to 1 Si and 2 Ta; C to 1 Ta; C to 1 Si and 1 Ta (×2); C to 2 Si and 1 Ta"}, "after": {"eV_against_the_top_on_the_structures_mesh": -0.81, "parting_C4–C6_Å": 3.06, "bonded": "C to 1 Si and 2 Ta; C to 1 Ta; C to 1 Si and 1 Ta (×2); C to 2 Si and 1 Ta"}}, "at_the_top": {"bonds_to_the_slab_Å": {"C1–Si(s)": [1.88], "C1–Ta(s)": [2.19, 2.28], "C2–Ta(s)": [2.4], "C4–Si(s)": [1.92], "C4–Ta(s)": [2.53], "C6–Si(s)": [2.0], "C6–Ta(s)": [2.47], "C8–Si(s)": [1.85, 1.9], "C8–Ta(s)": [2.33]}, "own_bonds_Å": {"C1–C2": 1.41, "C2–H3": 1.1, "C2–C4": 1.45, "C4–H5": 1.1, "C6–H7": 1.1, "C6–C8": 1.41}, "bader_charge_e": -3.95, "bader_charges_e": {"C1": -1.25, "C2": -0.1, "H3": 0.05, "C4": -0.7, "H5": 0.06, "C6": -0.54, "H7": 0.07, "C8": -1.52}, "work_function_eV": {"clean": 4.94, "with_it": 4.53}, "d_band_centre_of_the_bonded_atoms_when_clean_eV": 0.58, "largest_move_of_a_slab_atom_Å": 0.77, "wavenumbers_cm-1": "294i 250 326 361 385 417 427 453 499 524 633 686 787 804 901 1052 1129 1173 1216 1246 1355 2985 3001 3005", "structure_Å": "C1 0.00 0.00 0.07; C2 0.99 0.32 1.02; H3 1.09 -0.29 1.92; C4 2.02 1.34 0.88; H5 2.72 1.33 1.73; C6 1.84 3.40 0.68; H7 2.48 3.68 1.52; C8 0.68 4.12 0.31; Ta(s) -1.09 0.90 -1.60; Ta(s) 1.93 -0.20 -1.14; Si(s) -1.18 -1.46 -0.10; Si(s) 2.94 2.24 -0.54; Ta(s) 2.06 4.44 -1.55; Si(s) -0.68 3.32 -0.66; Si(s) 0.50 6.00 0.12"}}, "notes_on_the_results": {"doubts": ["CHCHC* moves an atom of the slab by 0.76 Å, so it doesn't simply lie on the face as that was cut.", "The top moves an atom of the slab by 0.77 Å, so it doesn't simply lie on the face as that was cut."]}, "run_times": ["a search for a fragment's poses with the learned potential PET-MAD (95 atoms): 780 s on 16 vCPUs (Intel Xeon).", "a search for a step's saddles with the learned potential PET-MAD (95 atoms): 589 s on 16 vCPUs (Intel Xeon).", "rev-vdW-DF2 search for a saddle and its ends in our DFT code, with the learned potential PET-MAD choosing the steps (95 atoms): 795 s on 16 vCPUs (Intel Xeon).", "rev-vdW-DF2 relaxation of a slab in our DFT code (87 atoms): 36 s on 16 vCPUs (AMD EPYC).", "rev-vdW-DF2 single point on a slab in our DFT code, with a search for lower electronic states, 3 runs (87 to 95 atoms): 24 to 441 s each on 16 vCPUs (AMD EPYC, Intel Xeon).", "r²SCAN+rVV10 single point on a slab in our DFT code, with a search for lower electronic states, 2 runs (87 to 95 atoms): 135 to 224 s each on 16 vCPUs (AMD EPYC).", "optB88-vdW single point on a slab in our DFT code, with a search for lower electronic states, 2 runs (87 to 95 atoms): 43 to 161 s each on 16 vCPUs (AMD EPYC, Intel Xeon).", "RPBE single point on a slab in our DFT code, with a search for lower electronic states, 2 runs (87 to 95 atoms): 48 to 56 s each on 16 vCPUs (AMD EPYC).", "searches for saddles and their ends with a learned potential, and not DFT (95 atoms): 18 s on one shared H100.", "rev-vdW-DF2 force constants of an adsorbate by finite differences in our DFT code, 2 runs (95 atoms): 1,510 to 2,129 s each on 16 vCPUs (Intel Xeon)."]}